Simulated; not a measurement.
{"formula": "NaBrO2", "space_group": "P2_1/c", "property": "effective masses", "method": {"name": "r²SCAN without spin–orbit coupling or phonons, as the bare bands' conductivity masses, averaged over each edge's carriers at 300 K", "program": "The DFT code and BoltzTraP2 26.3.1", "known_error": "We have no test on bands as narrow as its holes', whose masses depend strongly on the functional, and whose real carriers often hop as small polarons, while in our tests the electrons' masses of 12 semiconductors were 8% off HSE06's."}, "notes": ["A carrier's mass is the harmonic mean over directions.", "The distance to the next band is the least at one k-point, among the states within 0.1 eV of the edge.", "Coordinates of k are in the reciprocal axes of the conventional cell.", "The remaining notes are on the crystal's structure and ground state.", "The gap in r²SCAN is typically 20 to 30% too narrow, by our tests."], "caution": "The crystal's structure or ground state is in some doubt; see the notes after the results.", "structure": {"cell": {"a": 4.334, "b": 11.197, "c": 6.324, "beta": 118.03}, "sites": [["Na", "4e", 0.1144, 0.1543, 0.1085], ["Br", "4e", 0.3721, 0.08, 0.701], ["O", "4e", 0.216, 0.5441, 0.7623], ["O", "4e", 0.4566, 0.1954, 0.9062]], "relaxed_in": "r²SCAN", "starting_structure": "a calculated one from the Materials Project"}, "values": {"electron_mass_mₑ": 1.6, "electron_masses_by_direction_mₑ": {"at 4° from a": 0.73, "along b": 2.4, "at 4° from the normal to the ab plane": 6.6}, "electron_density_of_states_mass_mₑ": 4.1, "effective_density_of_conduction_states_at_300_K_per_cm3": 2.1e+20, "conduction_bottom_at": "near k = (0.47, 0, −0.54)", "distance_to_the_next_conduction_band_eV": 0.0, "hole_mass_mₑ": 5.3, "hole_masses_by_direction_mₑ": {"along a": 3.5, "normal to the ab plane": 6.9, "along b": 7.4}, "hole_density_of_states_mass_mₑ": 9.3, "effective_density_of_valence_states_at_300_K_per_cm3": 7.1e+20, "valence_top_at": "near k = (0.12, 0, −0.01)", "distance_to_the_next_valence_band_eV": 0.0}, "ground_state": {"method": "r²SCAN", "program": "dft", "energy_above_hull_meV_per_atom": 331, "magnetic_order": "none"}, "notes_on_the_results": {"notes": ["The remaining notes are on the crystal's structure and ground state.", "Learned potentials relaxed some other structures of this formula and put them higher, and DFT didn't calculate them, so one may still be lower."]}, "run_times": {"this_property": ["r²SCAN single point with band energies, 6 runs (16 atoms, 30 k-points): from 9 s (bands at 72 k-points) to 24 s (bands at 320 k-points) on 16 vCPUs (AMD EPYC), summing to 91 s.", "r²SCAN single point with band energies (16 atoms, 30 k-points, bands at 2 k-points): 8 s on 4 vCPUs (AMD EPYC).", "BoltzTraP2, band interpolation and Boltzmann transport (16 atoms, 8 bands, 687 irreducible k-points): 32 s on 4 vCPUs (AMD EPYC).", "Together these used 27 vCPU-minutes."]}}